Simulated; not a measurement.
{"series": "A molecule breaks one of a surface atom's bonds (the etchant: Cl₂; the proton's relay: none; the surface: amorphous SiO₂ with 4.1 F per nm²; the site: 2; the atom's end groups at first: F₂; the kind of bond: one to the solid; the earlier steps' gas: HF)", "what_changes": "the number of earlier steps on that atom", "about": "These values are gathered from the members' own records, and the series may have further members that aren't given here. A pair of members is compared in the methods that have both. The methods disagree on it if two put it in opposite orders, each by more than any stated margin, and it's otherwise too close to tell if one is within that margin. Signs are counted likewise. A percentage is null where the mean size is within the margin. Agreement between methods doesn't show that they're right.", "quantities": [{"quantity": "the barrier from the lowest earlier minimum on the surface to the saddle, in eV", "methods_and_checks": ["Plane-wave PAW DFT on slabs in the DFT code, with no zero-point terms. A learned potential proposed the structures, r²SCAN+rVV10 converged them, and any other method is a single point on those. Where 17 saddles from the same search were set against experiments, mostly for small molecules on silicon and metals, r²SCAN+rVV10's energy from the gas was off by 0.38 eV on average (70% of their mean size), and too low in 16. Against seven measured activation energies of eliminations from silanes, halodisilanes and germanes in the gas, r²SCAN+rVV10 with zero-point terms was off by 0.18 eV on average (8%), and missed our mark on the changes between like reactions (0.28 eV off, or about 100% of their mean size). On those molecules ωB97M-V (7%) and CCSD(T) (5%) met our marks. The highest step of one atom's removal didn't predict the measured activation energies of eight whole etches of Si and SiO₂, and missed our mark. Three of those, all by halogens or their atoms, had a stage for which no path to a stable product was found, and the other five were off by 0.8 eV on average (about 80%). RPBE has no dispersion term, so can put a state that dispersion binds, as it does a large adsorbed molecule, far too high. The methods' agreement is therefore also counted without it. A value “on a cluster” is a hybrid's on the slab, corrected to the named method on a cluster that is cut from it, and so isn't independent of that hybrid's."], "members": [{"member": "0, (*O)₂SiF₂, bond to *O (a back bond)", "note": "Its own record lists a doubt.", "r²SCAN+rVV10": 2.96, "CCSD(T) on a cluster": 3.52, "HSE06-D3(BJ)": 3.17, "rev-vdW-DF2": 2.66, "RPBE": 2.28, "ωB97M-V": 3.55}, {"member": "1, (*O)SiF₃, bond to *O (a back bond)", "note": "Its own record lists a doubt.", "r²SCAN+rVV10": 3.09, "HSE06-D3(BJ)": 3.51, "rev-vdW-DF2": 2.98, "RPBE": 3.46}], "agreement": {"margin": 0.03, "all methods but CCSD(T) on a cluster and RPBE": {"on_each_member's_sign": {"agree": 2, "disagree": 0}, "on_each_pair's_order": {"agree": 1, "disagree": 0}}, "all methods": {"on_each_member's_sign": {"agree": 2, "disagree": 0}, "on_each_pair's_order": {"agree": 1, "disagree": 0}}, "HSE06-D3(BJ) against r²SCAN+rVV10": {"on_each_member's_sign": {"agree": 2, "disagree": 0}, "on_each_pair's_order": {"agree": 1, "disagree": 0}, "mean_difference": 0.315, "mean_absolute_difference_as_percent_of_the_mean_size": 10.4, "mean_absolute_difference_in_changes_between_members_as_percent_of_their_mean_size": 161.5}, "rev-vdW-DF2 against r²SCAN+rVV10": {"on_each_member's_sign": {"agree": 2, "disagree": 0}, "on_each_pair's_order": {"agree": 1, "disagree": 0}, "mean_difference": -0.205, "mean_absolute_difference_as_percent_of_the_mean_size": 6.8, "mean_absolute_difference_in_changes_between_members_as_percent_of_their_mean_size": 146.2}, "RPBE against r²SCAN+rVV10": {"on_each_member's_sign": {"agree": 2, "disagree": 0}, "on_each_pair's_order": {"agree": 1, "disagree": 0}, "mean_difference": -0.155, "mean_absolute_difference_as_percent_of_the_mean_size": 17.4, "mean_absolute_difference_in_changes_between_members_as_percent_of_their_mean_size": 807.7}}}, {"quantity": "the largest rise on the whole way from the reactants to the products, any desorption included, in eV", "methods_and_checks": ["Plane-wave PAW DFT on slabs in the DFT code, with no zero-point terms. A learned potential proposed the structures, r²SCAN+rVV10 converged them, and any other method is a single point on those. Where 17 saddles from the same search were set against experiments, mostly for small molecules on silicon and metals, r²SCAN+rVV10's energy from the gas was off by 0.38 eV on average (70% of their mean size), and too low in 16. Against seven measured activation energies of eliminations from silanes, halodisilanes and germanes in the gas, r²SCAN+rVV10 with zero-point terms was off by 0.18 eV on average (8%), and missed our mark on the changes between like reactions (0.28 eV off, or about 100% of their mean size). On those molecules ωB97M-V (7%) and CCSD(T) (5%) met our marks. The highest step of one atom's removal didn't predict the measured activation energies of eight whole etches of Si and SiO₂, and missed our mark. Three of those, all by halogens or their atoms, had a stage for which no path to a stable product was found, and the other five were off by 0.8 eV on average (about 80%). RPBE has no dispersion term, so can put a state that dispersion binds, as it does a large adsorbed molecule, far too high. The methods' agreement is therefore also counted without it. A value “on a cluster” is a hybrid's on the slab, corrected to the named method on a cluster that is cut from it, and so isn't independent of that hybrid's."], "members": [{"member": "0, (*O)₂SiF₂, bond to *O (a back bond)", "note": "Its own record lists a doubt.", "r²SCAN+rVV10": 2.96, "CCSD(T) on a cluster": 3.52, "HSE06-D3(BJ)": 3.17, "rev-vdW-DF2": 2.66, "RPBE": 2.66, "ωB97M-V": 3.55}, {"member": "1, (*O)SiF₃, bond to *O (a back bond)", "note": "Its own record lists a doubt.", "r²SCAN+rVV10": 3.09, "HSE06-D3(BJ)": 3.51, "rev-vdW-DF2": 2.98, "RPBE": 3.58}], "agreement": {"margin": 0.03, "all methods but CCSD(T) on a cluster and RPBE": {"on_each_member's_sign": {"agree": 2, "disagree": 0}, "on_each_pair's_order": {"agree": 1, "disagree": 0}}, "all methods": {"on_each_member's_sign": {"agree": 2, "disagree": 0}, "on_each_pair's_order": {"agree": 1, "disagree": 0}}, "HSE06-D3(BJ) against r²SCAN+rVV10": {"on_each_member's_sign": {"agree": 2, "disagree": 0}, "on_each_pair's_order": {"agree": 1, "disagree": 0}, "mean_difference": 0.315, "mean_absolute_difference_as_percent_of_the_mean_size": 10.4, "mean_absolute_difference_in_changes_between_members_as_percent_of_their_mean_size": 161.5}, "rev-vdW-DF2 against r²SCAN+rVV10": {"on_each_member's_sign": {"agree": 2, "disagree": 0}, "on_each_pair's_order": {"agree": 1, "disagree": 0}, "mean_difference": -0.205, "mean_absolute_difference_as_percent_of_the_mean_size": 6.8, "mean_absolute_difference_in_changes_between_members_as_percent_of_their_mean_size": 146.2}, "RPBE against r²SCAN+rVV10": {"on_each_member's_sign": {"agree": 2, "disagree": 0}, "on_each_pair's_order": {"agree": 1, "disagree": 0}, "mean_difference": 0.095, "mean_absolute_difference_as_percent_of_the_mean_size": 13.1, "mean_absolute_difference_in_changes_between_members_as_percent_of_their_mean_size": 607.7}}}, {"quantity": "the saddle's energy from the gas, in eV", "methods_and_checks": ["Plane-wave PAW DFT on slabs in the DFT code, with no zero-point terms. A learned potential proposed the structures, r²SCAN+rVV10 converged them, and any other method is a single point on those. Where 17 saddles from the same search were set against experiments, mostly for small molecules on silicon and metals, r²SCAN+rVV10's energy from the gas was off by 0.38 eV on average (70% of their mean size), and too low in 16. Against seven measured activation energies of eliminations from silanes, halodisilanes and germanes in the gas, r²SCAN+rVV10 with zero-point terms was off by 0.18 eV on average (8%), and missed our mark on the changes between like reactions (0.28 eV off, or about 100% of their mean size). On those molecules ωB97M-V (7%) and CCSD(T) (5%) met our marks. The highest step of one atom's removal didn't predict the measured activation energies of eight whole etches of Si and SiO₂, and missed our mark. Three of those, all by halogens or their atoms, had a stage for which no path to a stable product was found, and the other five were off by 0.8 eV on average (about 80%). RPBE has no dispersion term, so can put a state that dispersion binds, as it does a large adsorbed molecule, far too high. The methods' agreement is therefore also counted without it. A value “on a cluster” is a hybrid's on the slab, corrected to the named method on a cluster that is cut from it, and so isn't independent of that hybrid's."], "members": [{"member": "0, (*O)₂SiF₂, bond to *O (a back bond)", "note": "Its own record lists a doubt.", "r²SCAN+rVV10": 2.59, "CCSD(T) on a cluster": 3.15, "HSE06-D3(BJ)": 2.78, "rev-vdW-DF2": 2.36, "RPBE": 2.66, "ωB97M-V": 3.17}, {"member": "1, (*O)SiF₃, bond to *O (a back bond)", "note": "Its own record lists a doubt.", "r²SCAN+rVV10": 2.85, "HSE06-D3(BJ)": 3.3, "rev-vdW-DF2": 2.81, "RPBE": 3.58}], "agreement": {"margin": 0.03, "all methods but CCSD(T) on a cluster and RPBE": {"on_each_member's_sign": {"agree": 2, "disagree": 0}, "on_each_pair's_order": {"agree": 1, "disagree": 0}}, "all methods": {"on_each_member's_sign": {"agree": 2, "disagree": 0}, "on_each_pair's_order": {"agree": 1, "disagree": 0}}, "HSE06-D3(BJ) against r²SCAN+rVV10": {"on_each_member's_sign": {"agree": 2, "disagree": 0}, "on_each_pair's_order": {"agree": 1, "disagree": 0}, "mean_difference": 0.32, "mean_absolute_difference_as_percent_of_the_mean_size": 11.8, "mean_absolute_difference_in_changes_between_members_as_percent_of_their_mean_size": 100.0}, "rev-vdW-DF2 against r²SCAN+rVV10": {"on_each_member's_sign": {"agree": 2, "disagree": 0}, "on_each_pair's_order": {"agree": 1, "disagree": 0}, "mean_difference": -0.135, "mean_absolute_difference_as_percent_of_the_mean_size": 5.0, "mean_absolute_difference_in_changes_between_members_as_percent_of_their_mean_size": 73.1}, "RPBE against r²SCAN+rVV10": {"on_each_member's_sign": {"agree": 2, "disagree": 0}, "on_each_pair's_order": {"agree": 1, "disagree": 0}, "mean_difference": 0.4, "mean_absolute_difference_as_percent_of_the_mean_size": 14.7, "mean_absolute_difference_in_changes_between_members_as_percent_of_their_mean_size": 253.8}}}, {"quantity": "the adsorption energy, in eV", "methods_and_checks": ["Plane-wave PAW DFT on slabs in the DFT code, with no zero-point terms. A learned potential proposed the structures, r²SCAN+rVV10 converged them, and any other method is a single point on those. Where 17 saddles from the same search were set against experiments, mostly for small molecules on silicon and metals, r²SCAN+rVV10's energy from the gas was off by 0.38 eV on average (70% of their mean size), and too low in 16. Against seven measured activation energies of eliminations from silanes, halodisilanes and germanes in the gas, r²SCAN+rVV10 with zero-point terms was off by 0.18 eV on average (8%), and missed our mark on the changes between like reactions (0.28 eV off, or about 100% of their mean size). On those molecules ωB97M-V (7%) and CCSD(T) (5%) met our marks. The highest step of one atom's removal didn't predict the measured activation energies of eight whole etches of Si and SiO₂, and missed our mark. Three of those, all by halogens or their atoms, had a stage for which no path to a stable product was found, and the other five were off by 0.8 eV on average (about 80%). RPBE has no dispersion term, so can put a state that dispersion binds, as it does a large adsorbed molecule, far too high. The methods' agreement is therefore also counted without it. A value “on a cluster” is a hybrid's on the slab, corrected to the named method on a cluster that is cut from it, and so isn't independent of that hybrid's."], "members": [{"member": "0, (*O)₂SiF₂, bond to *O (a back bond)", "note": "Its own record lists a doubt.", "r²SCAN+rVV10": -0.37, "CCSD(T) on a cluster": -0.37, "HSE06-D3(BJ)": -0.39, "rev-vdW-DF2": -0.3, "RPBE": 0.38, "ωB97M-V": -0.38}, {"member": "1, (*O)SiF₃, bond to *O (a back bond)", "note": "Its own record lists a doubt.", "r²SCAN+rVV10": -0.24, "CCSD(T) on a cluster": -0.19, "HSE06-D3(BJ)": -0.21, "rev-vdW-DF2": -0.17, "RPBE": 0.12, "ωB97M-V on a cluster": -0.21}], "agreement": {"margin": 0.03, "all methods but CCSD(T) on a cluster and RPBE and ωB97M-V on a cluster": {"on_each_member's_sign": {"agree": 2, "disagree": 0}, "on_each_pair's_order": {"agree": 1, "disagree": 0}}, "all methods": {"on_each_member's_sign": {"agree": 0, "disagree": 2}, "on_each_pair's_order": {"agree": 0, "disagree": 1}}, "HSE06-D3(BJ) against r²SCAN+rVV10": {"on_each_member's_sign": {"agree": 2, "disagree": 0}, "on_each_pair's_order": {"agree": 1, "disagree": 0}, "mean_difference": 0.005, "mean_absolute_difference_as_percent_of_the_mean_size": 8.2, "mean_absolute_difference_in_changes_between_members_as_percent_of_their_mean_size": 38.5}, "rev-vdW-DF2 against r²SCAN+rVV10": {"on_each_member's_sign": {"agree": 2, "disagree": 0}, "on_each_pair's_order": {"agree": 1, "disagree": 0}, "mean_difference": 0.07, "mean_absolute_difference_as_percent_of_the_mean_size": 23.0, "mean_absolute_difference_in_changes_between_members_as_percent_of_their_mean_size": 0.0}, "CCSD(T) on a cluster against r²SCAN+rVV10": {"on_each_member's_sign": {"agree": 2, "disagree": 0}, "on_each_pair's_order": {"agree": 1, "disagree": 0}, "mean_difference": 0.025, "mean_absolute_difference_as_percent_of_the_mean_size": 8.2, "mean_absolute_difference_in_changes_between_members_as_percent_of_their_mean_size": 38.5}, "RPBE against r²SCAN+rVV10": {"on_each_member's_sign": {"agree": 0, "disagree": 2}, "on_each_pair's_order": {"agree": 0, "disagree": 1}, "mean_difference": 0.555, "mean_absolute_difference_as_percent_of_the_mean_size": 182.0, "mean_absolute_difference_in_changes_between_members_as_percent_of_their_mean_size": 300.0}}}, {"quantity": "the reaction energy, in eV", "methods_and_checks": ["Plane-wave PAW DFT on slabs in the DFT code, with no zero-point terms. A learned potential proposed the structures, r²SCAN+rVV10 converged them, and any other method is a single point on those. Where 17 saddles from the same search were set against experiments, mostly for small molecules on silicon and metals, r²SCAN+rVV10's energy from the gas was off by 0.38 eV on average (70% of their mean size), and too low in 16. Against seven measured activation energies of eliminations from silanes, halodisilanes and germanes in the gas, r²SCAN+rVV10 with zero-point terms was off by 0.18 eV on average (8%), and missed our mark on the changes between like reactions (0.28 eV off, or about 100% of their mean size). On those molecules ωB97M-V (7%) and CCSD(T) (5%) met our marks. The highest step of one atom's removal didn't predict the measured activation energies of eight whole etches of Si and SiO₂, and missed our mark. Three of those, all by halogens or their atoms, had a stage for which no path to a stable product was found, and the other five were off by 0.8 eV on average (about 80%). RPBE has no dispersion term, so can put a state that dispersion binds, as it does a large adsorbed molecule, far too high. The methods' agreement is therefore also counted without it. A value “on a cluster” is a hybrid's on the slab, corrected to the named method on a cluster that is cut from it, and so isn't independent of that hybrid's."], "members": [{"member": "0, (*O)₂SiF₂, bond to *O (a back bond)", "note": "Its own record lists a doubt. It's to the lowest product found, which is at another bond or site than the path. The path's own is +1.38 eV in r²SCAN+rVV10. r²SCAN+rVV10 chose that product, and in RPBE the record's other one is lower.", "r²SCAN+rVV10": 1.21, "CCSD(T) on a cluster": 1.27, "HSE06-D3(BJ)": 1.25, "rev-vdW-DF2": 1.25, "RPBE": 1.96, "ωB97M-V": 1.21}, {"member": "1, (*O)SiF₃, bond to *O (a back bond)", "note": "Its own record lists a doubt. It's to the lowest product found. The path's own is +1.42 eV in r²SCAN+rVV10.", "r²SCAN+rVV10": 1.29, "CCSD(T) on a cluster": 1.38, "HSE06-D3(BJ)": 1.31, "rev-vdW-DF2": 1.19, "RPBE": 1.13, "ωB97M-V on a cluster": 1.32}], "agreement": {"margin": 0.03, "all methods but CCSD(T) on a cluster and RPBE and ωB97M-V on a cluster": {"on_each_member's_sign": {"agree": 2, "disagree": 0}, "on_each_pair's_order": {"agree": 0, "disagree": 1}}, "all methods": {"on_each_member's_sign": {"agree": 2, "disagree": 0}, "on_each_pair's_order": {"agree": 0, "disagree": 1}}, "HSE06-D3(BJ) against r²SCAN+rVV10": {"on_each_member's_sign": {"agree": 2, "disagree": 0}, "on_each_pair's_order": {"agree": 1, "disagree": 0}, "mean_difference": 0.03, "mean_absolute_difference_as_percent_of_the_mean_size": 2.4, "mean_absolute_difference_in_changes_between_members_as_percent_of_their_mean_size": 25.0}, "rev-vdW-DF2 against r²SCAN+rVV10": {"on_each_member's_sign": {"agree": 2, "disagree": 0}, "on_each_pair's_order": {"agree": 0, "disagree": 1}, "mean_difference": -0.03, "mean_absolute_difference_as_percent_of_the_mean_size": 5.6, "mean_absolute_difference_in_changes_between_members_as_percent_of_their_mean_size": 175.0}, "CCSD(T) on a cluster against r²SCAN+rVV10": {"on_each_member's_sign": {"agree": 2, "disagree": 0}, "on_each_pair's_order": {"agree": 1, "disagree": 0}, "mean_difference": 0.075, "mean_absolute_difference_as_percent_of_the_mean_size": 6.0, "mean_absolute_difference_in_changes_between_members_as_percent_of_their_mean_size": 37.5}, "RPBE against r²SCAN+rVV10": {"on_each_member's_sign": {"agree": 2, "disagree": 0}, "on_each_pair's_order": {"agree": 0, "disagree": 1}, "mean_difference": 0.295, "mean_absolute_difference_as_percent_of_the_mean_size": 36.4, "mean_absolute_difference_in_changes_between_members_as_percent_of_their_mean_size": 1137.5}}}]}